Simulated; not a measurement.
{"step": "C2H5* → CH3CH* + H*", "face": "NbSi₂(10-12)", "about": "Part of a network of reactions for the thermal atomic layer deposition of NbSi2 on itself. The slab was cut from the crystal at rev-vdW-DF2's lattice (a = 4.810, c = 6.607 Å), and is 7.6 Å thick, with its lowest 52% of atoms held and Si outermost. In rev-vdW-DF2 it had the lowest surface energy, by only 1 to 3%, of 24 endings of 6 low-index faces that aren't polar, each in its smallest cell, at chemical potentials midway between those of the film's equilibria with its two neighbouring solids. In rev-vdW-DF2's tests of this slab with Cl, CO and an adatom, a finer k-mesh than the energies' moved an energy of adsorption by up to 0.006 eV (0.5%), a wider cell (where the site was the same) by 0.01 eV (1.0%), and more held layers by 0.03 eV (2.5%), where the percentages are of those energies' mean size.", "method": "Plane-wave PAW DFT in our DFT code. rev-vdW-DF2 made the structures and vibrations, from starts that learned potentials proposed, and r²SCAN+rVV10, optB88-vdW and RPBE are single points on those structures. optB88-vdW is close kin to rev-vdW-DF2, so their agreement shows little, and RPBE has no dispersion, so it binds large fragments too weakly. A star marks what is adsorbed. Each fragment is alone in its cell on a clean face, where a film that grows is crowded and rough. Energies are electronic, with no zero-point energy unless they say so. The slab is Nb27Si60, with its lowest 45 atoms held, in a cell of 1.53 nm² by 25 Å, with a dipole correction. Its k-mesh is 2×2 shifted for structures and 3×3 shifted for energies, which are extrapolated from a Gaussian smearing of 0.2 eV. Each energy had a search for lower electronic states. rev-vdW-DF2's also tested for a magnet, and the other methods have spin only where it found one. Wavenumbers are with the slab held still, so by the reduced mass the stretch of a bond to one of its atoms is too low, by up to about half where that atom is much the lighter. Reactants and products are each at their lowest found, and apart, from runs that aren't among those timed here. Atoms count as bonded within 1.22 times the sum of their covalent radii plus 0.1 Å, and hollows of different stacking aren't told apart.", "search": "The learned potential PET-MAD began 18 scans and 40 guesses with the bonds half made, and refined the lowest, which it also tried at 24 other places. Another learned potential climbed from 32 copies of the lowest tops. DFT tried 3 of the lowest paths, and a lower one may exist. Moves between sites and conformers are taken to be faster than the step. One calculator jumped between all these structures, which is the likely cause of any warning on its trajectory's energy.", "known_errors": ["Against 15 barriers of small molecules on Ru, Rh, Ir and NiAl, derived from measurements (three are those of functionals that match molecular beams, one of them RPBE), the mean absolute error was 0.41 eV (46% of the mean size) in rev-vdW-DF2, 0.50 (55%) in r²SCAN+rVV10, 0.35 (39%) in optB88-vdW and 0.16 (18%) in RPBE. On average rev-vdW-DF2 put the 7 from the gas 0.56 eV (77%) too low, the 5 splittings on the surface 0.29 eV (31%) too low and the 3 recombinations 0.28 eV (22%) too high. In rev-vdW-DF2, 29 differences between them of over 0.2 eV (0.87 on average) were 58% off, and 86% had the right sign. So rev-vdW-DF2 missed our pass mark (0.2 eV and 25%, with differences under 50% off and 85% right in sign). RPBE met it. Trends between faces are barely tested. No measured case had a halogen, a precursor or a large ligand, or was on Mo or a silicide.", "A random 162 steps were searched again on PET-MAD alone, about three times as hard and from another seed. In rev-vdW-DF2 its top was over 0.1 eV lower (about 14% of a typical barrier) in 24, and that much higher in 11. Only 10 of the lower ones were converged saddles that lead to the products, and those were at most 0.5 eV lower.", "As a test of the program alone, VASP made r²SCAN+rVV10 single points on the same structures for 1099 steps of smaller fragments without spin. Its barriers differed from our DFT code's by a mean 0.004 eV (0.6% of their mean size), and by at most 0.03."], "outcome": "The top is a saddle that was converged on DFT's forces, with a negative curvature along its mode. DFT relaxations from its two sides gave the structures before and after it. Those could stop at 0.05 eV/Å, so either may be a shelf and no true minimum.", "top_above_the_reactants_eV": {"rev-vdW-DF2": 0.82, "r²SCAN+rVV10": 0.82, "optB88-vdW": 0.87, "RPBE": 0.86, "range": "0.05 eV, 6% of their mean size (0.05 eV without RPBE)"}, "reaction_energy_eV": {"rev-vdW-DF2": 0.12, "r²SCAN+rVV10": 0.12, "optB88-vdW": 0.13, "RPBE": 0.29, "range": "0.17 eV, 103% of their mean size (0.01 eV without RPBE)", "signs": "agree"}, "rates": {"about": "By transition-state theory, at kT/h over the highest in free energy of the top and the two sides, with no tunnelling, diffusion or count of equivalent paths. Where two fragments meet, a constant is per site, and is to be multiplied by both coverages. The adsorbate's atoms vibrate harmonically on a rigid slab, with imaginary modes and those under 50 cm⁻¹ raised to that, which understates the entropy of what is loosely bound.", "°C": [200, 300, 400], "forward": {"rev-vdW-DF2_zero_point_change_to_the_top_eV": -0.14, "rev-vdW-DF2_prefactor_over_the_top_at_300_°C_per_s": "4.5e+12", "log10_rate_constant_per_s": {"rev-vdW-DF2": [5.4, 6.7, 7.6], "r²SCAN+rVV10": [5.4, 6.7, 7.6], "optB88-vdW": [4.8, 6.2, 7.2], "RPBE": [4.9, 6.3, 7.3], "range": [0.6, 0.5, 0.4], "range_without_RPBE": [0.6, 0.5, 0.4]}}, "backward": {"rev-vdW-DF2_zero_point_change_to_the_top_eV": -0.02, "rev-vdW-DF2_prefactor_over_the_top_at_300_°C_per_s": "1.1e+13", "log10_rate_constant_per_s": {"rev-vdW-DF2": [5.8, 7.1, 8.0], "r²SCAN+rVV10": [5.7, 7.1, 8.0], "optB88-vdW": [5.4, 6.8, 7.8], "RPBE": [7.1, 8.2, 9.0], "range": [1.7, 1.4, 1.2], "range_without_RPBE": [0.4, 0.3, 0.2]}}}, "in_rev-vdW-DF2": {"apart": {"C2H5*": "C to 1 Nb and 1 Si; H to 1 Nb", "CH3CH*": "C to 1 Nb and 2 Si; H to 1 Nb", "H*": "H to 1 Nb and 1 Si"}, "along_the_path": {"before": {"eV_against_the_top_on_the_structures_mesh": -0.69, "parting_C1–H3_Å": 1.14, "bonded": "C to 1 Nb and 1 Si; H to 1 Nb"}, "top": {"eV_against_the_top_on_the_structures_mesh": 0.0, "parting_C1–H3_Å": 1.65, "bonded": "C to 1 Nb and 1 Si; H to 1 Nb"}, "after": {"eV_against_the_top_on_the_structures_mesh": -0.43, "parting_C1–H3_Å": 2.57, "bonded": "C to 1 Nb and 1 Si; H to 1 Nb and 1 Si"}}, "at_the_top": {"bonds_to_the_slab_Å": {"C1–Si(s)": [1.85], "C1–Nb(s)": [2.5], "H3–Nb(s)": [1.91]}, "own_bonds_Å": {"C1–H2": 1.1, "C1–C4": 1.52, "C4–H5": 1.1, "C4–H6": 1.1, "C4–H7": 1.1}, "bader_charge_e": -1.03, "bader_charges_e": {"C1": -0.93, "H2": 0.04, "H3": -0.18, "C4": 0.04, "H5": 0.01, "H6": 0.01, "H7": -0.0}, "work_function_eV": {"clean": 4.98, "with_it": 4.7}, "d_band_centre_of_the_bonded_atoms_when_clean_eV": 0.64, "largest_move_of_a_slab_atom_Å": 0.21, "wavenumbers_cm-1": "1042i 99 144 215 274 336 537 711 917 988 1006 1048 1227 1356 1426 1430 1517 2913 2939 2971 2988", "structure_Å": "C1 0.00 0.00 1.36; H2 -0.62 -0.73 1.91; H3 -1.53 0.47 0.94; C4 0.78 0.91 2.30; H5 0.11 1.63 2.79; H6 1.26 0.32 3.09; H7 1.56 1.48 1.77; Nb(s) -0.85 1.09 -0.73; Si(s) 0.75 -0.94 -0.05"}}, "run_times": ["a search for a fragment's poses with the learned potential PET-MAD (94 atoms): 132 s on 16 vCPUs (AMD EPYC).", "a search for a step's saddles with the learned potential PET-MAD (94 atoms): 738 s on 16 vCPUs (Intel Xeon).", "rev-vdW-DF2 search for a saddle and its ends in our DFT code, with the learned potential PET-MAD choosing the steps (94 atoms): 3,741 s on 16 vCPUs (Intel Xeon).", "rev-vdW-DF2 relaxation of a slab in our DFT code (87 atoms): 33 s on 16 vCPUs (AMD EPYC).", "rev-vdW-DF2 single point on a slab in our DFT code, with a search for lower electronic states, 3 runs (87 to 94 atoms): 16 to 700 s each on 16 vCPUs (AMD EPYC, Intel Xeon).", "r²SCAN+rVV10 single point on a slab in our DFT code, with a search for lower electronic states, 2 runs (87 to 94 atoms): 89 to 129 s each on 16 vCPUs (AMD EPYC).", "optB88-vdW single point on a slab in our DFT code, with a search for lower electronic states, 2 runs (87 to 94 atoms): 48 to 74 s each on 16 vCPUs (AMD EPYC).", "RPBE single point on a slab in our DFT code, with a search for lower electronic states, 2 runs (87 to 94 atoms): 24 to 44 s each on 16 vCPUs (AMD EPYC).", "searches for saddles and their ends with a learned potential, and not DFT (94 atoms): 21 s on one shared H100.", "rev-vdW-DF2 force constants of an adsorbate by finite differences in our DFT code, 2 runs (94 atoms): 514 to 691 s each on 16 vCPUs (Intel Xeon)."]}